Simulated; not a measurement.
{"formula": "Tl3AsSe3", "space_group": "R3m", "property": "relaxed structure and ground state", "method": {"name": "HSE06", "program": "VASP 6.6.1", "in_general": "The crystal is relaxed with density functional theory in VASP, a plane-wave PAW code, using HSE06, a hybrid functional with a quarter of exact exchange at short range, with spin. DFT starts from a learned potential's guess (PET-MAD or PET-OMat) where that lies near the starting structure, and from the starting structure too where the guess goes far. A few collinear magnetic orders are tried wherever a moment survives, and the relaxation keeps the starting symmetry unless such an order lowers it. All this is at 0 K, for perfectly ordered crystals, without zero-point energy, spin–orbit coupling, a Hubbard U or long-range dispersion forces. VASP gives the energies, forces and stresses, and our own optimiser moves the atoms and the cell, with the stress corrected for the finite cutoff."}, "values": {"volume_Å3_per_atom": 30.89, "density_g_per_cm3": 7.1, "formation_energy_eV_per_atom": -0.354, "magnetic_order": "none"}, "structure": {"cell": {"a": 10.129, "c": 7.302}, "sites": [["Tl", "9b", 0.1328, 0.8672, 0], ["As", "3a", 0, 0, 0.5747], ["Se", "9b", 0.1232, 0.8768, 0.4342]], "relaxed_in": "HSE06", "starting_structure": "a calculated one from the Materials Project", "before_relaxation": {"space_group": "R3m", "cell": {"a": 10.11, "c": 7.133}, "sites": [["Tl", "9b", 0.1321, 0.8679, 0], ["As", "3a", 0, 0, 0.5914], ["Se", "9b", 0.1235, 0.8765, 0.4455]]}}, "notes_on_the_results": {"notes": ["Relaxed Tl₃AsSe₃: space group R3m, 7 atoms in the primitive cell, 30.89 Å³ per atom, 7.10 g/cm³", "Neighbours: Tl has 5 Se (2 at 3.16, 1 at 3.17 and 2 at 3.65 Å) [1 more Se at 4.13 Å]. As has 3 Se at 2.39 Å [AsSe₃ trigonal pyramid]. Se has 1 As at 2.39 Å and 5 Tl (2 at 3.16, 1 at 3.17 and 2 at 3.65 Å). The shortest Tl–As distance is 3.88 Å and Tl–Tl 3.94 Å.", "Formation energy: −0.354 eV per atom, from hcp Tl (space group P6_3/mmc), grey As (space group R-3m) and trigonal Se (space group P3_121).", "Magnetism: no moments.", "r²SCAN had relaxed the crystal to 30.12 Å³ per atom.", "Band gap (HSE06): no result, since the search for the band edges couldn't be completed."]}, "run_times": {"this_calculation": ["The learned potential PET-OMat, finite-difference Hessian to precondition DFT's relaxation, 3 runs (7 atoms): 8 to 11 s each on 4 vCPUs (AMD EPYC), summing to 28 s.", "Our DFT code, r²SCAN relaxation, 2 runs (7 atoms): 28 s (2×2×2 k-mesh, 8 steps) and 2.2 min (128 k-points, 10 steps) on 4 vCPUs (Intel Xeon)."]}}